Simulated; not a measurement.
{"formula": "C24H34O14", "space_group": "P-1", "property": "Bader charges", "method": {"name": "r²SCAN+rVV10, with Bader's analysis of the density", "program": "our DFT code", "known_error": "In our tests on over 100 crystals, our DFT code's and VASP's mean charges of an element differed by 0.01 e in the median, and by about 0.3 e at most, in perchlorates, where our DFT code's match a calculation with all the electrons."}, "notes": ["Sites are numbered by element in the order of the structure's list, and are given only where an element's atoms differ by 0.05 e or more.", "A Bader charge is not an oxidation state: in a salt it's usually smaller, and in an alloy it also counts how the atoms share the space.", "Our own script averages the atoms' charges, and gives any maximum of the density on a bond between two like atoms of a non-metal or metalloid to those atoms.", "The remaining notes are on the crystal's structure and ground state.", "In a crystal of molecules, the gap in r²SCAN+rVV10 was typically 35 to 45% narrower than by G₀W₀ in our tests."], "structure": {"cell": {"a": 8.835, "b": 9.227, "c": 9.09, "alpha": 90.94, "beta": 107.23, "gamma": 116.8}, "sites": [["C", "2i", 0.0482, 0.4297, 0.1298], ["C", "2i", 0.0575, 0.6698, 0.0182], ["C", "2i", 0.0973, 0.3529, 0.2695], ["C", "2i", 0.1086, 0.6002, 0.1472], ["C", "2i", 0.1216, 0.7269, 0.4048], ["C", "2i", 0.1185, 0.8524, 0.0375], ["C", "2i", 0.2286, 0.7081, 0.3049], ["C", "2i", 0.2504, 0.8017, 0.5683], ["C", "2i", 0.2704, 0.3408, 0.2899], ["C", "2i", 0.3104, 0.2605, 0.4281], ["C", "2i", 0.3021, 0.95, 0.0158], ["C", "2i", 0.348, 0.1244, -0.0017], ["H", "2i", 0.0125, 0.7709, 0.7421], ["H", "2i", 0.0126, 0.6064, 0.403], ["H", "2i", 0.0205, 0.8773, 0.953], ["H", "2i", 0.0632, 0.8056, 0.3587], ["H", "2i", 0.1159, 0.4229, 0.377], ["H", "2i", 0.1279, 0.8997, 0.1523], ["H", "2i", 0.2584, 0.2724, 0.1847], ["H", "2i", 0.265, 0.2623, 0.879], ["H", "2i", 0.3126, 0.6568, 0.3699], ["H", "2i", 0.2986, 0.8922, 0.908], ["H", "2i", 0.3221, 0.8307, 0.2929], ["H", "2i", 0.3372, 0.0726, 0.4895], ["H", "2i", 0.318, 0.4122, 0.7276], ["H", "2i", 0.3844, 0.4646, 0.3117], ["H", "2i", 0.362, 0.7407, 0.7564], ["H", "2i", 0.3859, 0.5317, 0.8854], ["H", "2i", 0.41, 0.9495, 0.1122], ["O", "2i", 0.2225, 0.1406, 0.8936], ["O", "2i", 0.2633, 0.6902, 0.6521], ["O", "2i", 0.3238, 0.1274, 0.395], ["O", "2i", 0.3266, 0.3114, 0.5598], ["O", "2i", 0.3001, 0.4207, 0.8272], ["O", "2i", 0.3426, 0.9508, 0.6189], ["O", "2i", 0.4944, 0.2441, 0.0758]], "relaxed_in": "r²SCAN+rVV10", "starting_structure": "a measured one from the Crystallography Open Database"}, "values": {"mean_charges_e": {"C": 0.42, "H": 0.22, "O": -1.25}, "charges_of_unlike_sites_e": {"C1": -0.02, "C2": -0.02, "C3": 0.03, "C4": -0.01, "C5": 0.01, "C6": 0.03, "C7": 0.02, "C8": 1.64, "C9": 0.01, "C10": 1.65, "C11": 0.01, "C12": 1.66, "H1": 0.01, "H2": 0.07, "H3": 0.03, "H4": 0.05, "H5": 0.03, "H6": 0.04, "H7": 0.03, "H8": 0.67, "H9": 0.02, "H10": 0.05, "H11": 0.04, "H12": 0.65, "H13": 0.64, "H14": 0.07, "H15": 0.65, "H16": 0.64, "H17": 0.06}, "mean_basin_volumes_Å3": {"C": 7.9, "H": 4.6, "O": 17.8}}, "ground_state": {"method": "r²SCAN+rVV10", "program": "our DFT code", "energy_above_hull_meV_per_atom": 124, "magnetic_order": "none"}, "notes_on_the_results": {"notes": ["The basins leave out 5% of the cell, where the density is under 0.001 electrons per bohr³.", "The remaining notes are on the crystal's structure and ground state.", "Its volume ends 8% smaller than in the measured structure from which it began. The calculation leaves out thermal and zero-point expansion."]}, "run_times": {"this_property": ["Our DFT code, r²SCAN+rVV10 single point with Bader charges (72 atoms, 80 k-points): 55 s on 16 vCPUs (AMD EPYC)."]}}